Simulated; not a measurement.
{"formula": "LaPtCrO6", "space_group": "P-31c", "property": "magnetic ordering temperature, exchange couplings and magnons", "method": {"name": "r²SCAN fit to collinear orders' energies, with a classical Monte Carlo", "program": "The DFT code and UppASD 6.0.2", "known_error": "On insulators in our tests, it came within a quarter of the measured ordering temperature for 8 of 17, and was mostly too high."}, "notes": ["These values belong to the calculated collinear order, which may well not be the real one, and another order would have others.", "The couplings are from the energies of collinear orders, with the relaxed crystal held. 10 runs were made, in cells of up to 36 atoms. The k-meshes have 48 to 108 points.", "The Curie–Weiss temperature is much rougher than an ordering temperature, and can have the wrong sign where couplings compete.", "A coupling's neighbours are the number of such pairs that an atom of its first site has, on average.", "With the same couplings, quantum spins S would have mean-field and Curie–Weiss temperatures (S + 1)/S times as large as these classical ones.", "For Cr, Mn, Fe and Ni, r²SCAN's couplings are about 1.2 to 2.2 times too strong (judging by Alaei et al., arXiv:2504.15764). Classical spins order too low, which partly hides that in the temperature.", "The values leave out spin–orbit coupling.", "The remaining notes are on the crystal's structure and ground state.", "The ground state's two gaps alone don't show whether spin–orbit coupling has inverted the bands.", "With spin–orbit coupling a gap in r²SCAN is usually too narrow, unless the bands are inverted, so it needn't be nearer the real one than the gap without.", "r²SCAN can choose the wrong magnetic order, or give one to a crystal that really has none."], "caution": "Some of these results are doubtful; see the notes after them.", "structure": {"cell": {"a": 5.136, "c": 10.213}, "sites": [["La", "2b", 0, 0, 0], ["Pt", "2c", "1/3", "2/3", 0.25], ["Cr", "2d", "2/3", "1/3", 0.25], ["O", "12i", 0.0152, 0.3847, 0.6461]], "relaxed_in": "r²SCAN", "starting_structure": "a calculated one from the Open Quantum Materials Database"}, "values": {"neel_temperature_K": 32, "mean_field_temperature_K": 64, "curie_weiss_temperature_K": 64, "model_keeps_the_order": true, "magnon_bandwidth_meV": 50, "mean_spins_with_what_they_induce_μB": {"Cr": 1.0}, "chief_couplings": [{"pair": "Cr–Cr", "distance_Å": 5.14, "neighbours": 6, "spins": "parallel", "J_meV": 2.76}, {"pair": "Cr–Cr", "distance_Å": 5.91, "neighbours": 6, "spins": "opposed", "J_meV": 0.28}, {"pair": "Cr–Cr", "distance_Å": 7.83, "neighbours": 6, "spins": "opposed", "J_meV": -0.29}]}, "ground_state": {"method": "r²SCAN", "program": "dft", "energy_above_hull_meV_per_atom": 104, "magnetic_order": "antiferromagnetic", "kind_of_order_is_decided_in_this_method": false}, "notes_on_the_results": {"notes": ["They are fitted to E = −Σ J e·e over pairs of unit vectors, so a positive J favours parallel spins. There are 3 couplings, out to 7.8 Å, which take in those of longer bonds. The fit misses the energies by 0.05 meV per spin, where those energies span 12 meV per spin.", "All of one atom's couplings add up to: Cr +16.6 meV. In such a sum each counts as positive where it favours this order. In the model, parallel spins lie 0.04 meV per spin above this order, with the structure held.", "In the model this order is stable against every small turn, so no spiral, canting or other order lies lower.", "In one direction its order has next to no stiffness, since its layers or chains are hardly coupled or since couplings cancel, and a lone layer or chain of such spins never quite orders. So the Monte Carlo's figure is only an estimate: the temperature at which the order spreads across the finite sample that was simulated, or across one of its layers. Whether and where the real crystal orders would depend on its anisotropy and on quantum fluctuations, which are left out.", "The magnons are from linear spin-wave theory without anisotropy, and a softer mode lies below the long waves, so no speed is given for them.", "The remaining notes are on the crystal's structure and ground state.", "The magnetic order is undecided, since the lowest states are too close to rank with confidence.", "The gap depends on the order: in r²SCAN and on the same k-points, another state, with a net moment of 1.0 μB per formula unit, has a gap that is 0.22 eV narrower.", "Without a U, the gap in r²SCAN of a compound with moments on an open d shell can be several times too narrow."]}, "run_times": {"this_property": ["r²SCAN single point, 2 runs (18 atoms, 108 k-points, spin-polarised): 21 to 30 s each on 4 vCPUs (AMD EPYC).", "r²SCAN single point, 8 runs (36 atoms, spin-polarised): from 10 s (48 k-points) to 41 s (54 k-points) on 16 vCPUs (AMD EPYC), summing to 3.3 min.", "UppASD, classical Heisenberg Monte Carlo temperature scan with the model's ground state and spin waves (2 spins and 18 couplings per cell, supercells of some thousands of spins): 38 s on 16 vCPUs (AMD EPYC).", "Together these used 66 vCPU-minutes."]}}